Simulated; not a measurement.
{"formula": "YNi9In2", "space_group": "R-3m", "property": "magnetocrystalline anisotropy and orbital moments", "method": {"name": "r²SCAN with spin–orbit coupling, in the projected form, by second variation, summed by tetrahedra, without the spins' canting", "program": "dft", "known_error": "On 20 ferromagnetic metals in our tests, given their measured structures and orders, it had the measured easy direction for 16 and the anisotropy constant within a factor of two for 10, but another order can reverse its sign. r²SCAN has no unique form for spins that can tilt. On 60 random magnets with small cells, in the DFT code but with smearing, older PAW data and coarser k-meshes, the spin–orbit part in its multicollinear form, which we trust less, differed from the projected form's by a median of 21%, and had the other sign for 6."}, "notes": ["The anisotropy is for 0 K, and includes the dipolar energy. We haven't tested the orbital moments against measurements.", "An element's sites are numbered as they come in the structure."], "caution": "The crystal's structure or ground state is in some doubt; see the notes after the results.", "values": {"anisotropy_constant_MJ_per_m3": -0.29, "anisotropy_energy_meV_per_magnetic_atom": -0.032, "easy_plane_at_right_angles_to": "c", "direction_is_clear_of_the_k_point_error": true, "field_that_turns_it_out_of_the_plane_T": 3.3, "spin_magnetisation_T": 0.22, "orbital_moments_μB": {"spins along c": {"Y": -0.004, "Ni1": 0.02, "Ni2": 0.029, "Ni3": 0.03}, "spins along a": {"Y": -0.003, "Ni1": 0.028, "Ni2": 0.039, "Ni3": 0.029}}}, "structure": {"cell": {"a": 4.871, "c": 23.376}, "sites": [["Y", "3a", 0, 0, 0], ["Ni", "3b", 0, 0, 0.5], ["Ni", "6c", 0, 0, 0.3339], ["Ni", "18h", 0.1652, 0.8348, 0.2496], ["In", "6c", 0, 0, 0.1407]], "relaxed_in": "r²SCAN", "starting_structure": "a calculated one from the Alexandria database"}, "ground_state": {"method": "r²SCAN", "program": "dft", "energy_above_hull_meV_per_atom": 27, "magnetic_order": "ferromagnetic"}, "notes_on_the_results": {"notes": ["Spin–orbit coupling is added to the collinear state by second variation. In r²SCAN the spin moments within atomic spheres are Y −0.06, Ni1 0.28, Ni2 0.48, Ni3 0.39 μB.", "The spins lie in the plane at right angles to c. Along c they cost 0.0324 meV per magnetic atom more, so K = −0.291 MJ/m³, to within about 0.051 from the k-points and how they are summed.", "In meV per magnetic atom, the energy along a less that along c is made of −0.0214 from spin–orbit coupling in second variation with smearing, −0.0114 from removing the smearing and +0.0004 from the dipolar fields between the atoms (without a sample's shape). Half the change in each element's spin–orbit energy is Y +0.0010, Ni −0.0231, In +0.0008. That splits what two elements cause together equally between them, and would add up to the first part if second order were exact. The shares leave out what removing the smearing adds, so they are at best a rough guide to which element causes the anisotropy.", "Orbital moments are means over a site's atoms, projected on orthogonalised (Löwdin) atomic orbitals, in second variation, and positive where parallel to the atom's spin.", "As a magnet it has no easy axis, and so no magnetic hardness.", "The dipolar part is summed over the spin density of the run without spin–orbit coupling. It leaves out each atom's field on itself, taking an atom to be all the points that lie nearest to it.", "In its projected form, r²SCAN sees the spin density only along the direction that is being tested, so a tilt of the spins away from that direction has no exchange field. Symmetry lets the spins cant when they lie along some of these directions. The projected form leaves out the energy of that canting, which can exceed the whole anisotropy, and reverse its sign.", "The finest k-mesh has 2,048 points. The directions' energies are summed on it by tetrahedra, which have no smearing but converge more slowly with the k-mesh. The density, the spin and orbital moments and the elements' shares have a Gaussian smearing of 0.1 eV. The PAW data and the cutoff, of 528 eV, are the defaults of the DFT code.", "The remaining notes are on the crystal's structure and ground state.", "Another structure of this formula, one from the Materials Project in space group P4/mbm, lies 23 meV per atom below the crystal.", "DFT often gives a metal weak moments that the real one lacks, so this one's may not be real."]}, "run_times": {"this_property": ["r²SCAN single point (12 atoms, 256 k-points, spin-polarised): 69 s on 4 vCPUs (Intel Xeon).", "NumPy and SciPy, dipolar sum over the spin density: 13 s on 4 vCPUs (Intel Xeon).", "r²SCAN single point with force-theorem magnetic anisotropy, continued from the converged state (12 atoms, 256 k-points, 2,048-point k-mesh for the non-self-consistent bands, spin-polarised): 10 min on 4 vCPUs (Intel Xeon).", "Together these used 45 vCPU-minutes."]}}